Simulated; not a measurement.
{"formula": "RbAg2SbS4", "space_group": "P3_221", "property": "relaxed structure and ground state", "method": {"name": "RPBE", "program": "dft", "in_general": "The crystal is relaxed with density functional theory in a plane-wave PAW code, using RPBE, a GGA functional, with spin. DFT starts from a learned potential's guess (PET-MAD or PET-OMat) where that lies near the starting structure, and from the starting structure too where the guess goes far. A few collinear magnetic orders are tried wherever a moment survives, and the relaxation keeps the starting symmetry unless such an order lowers it. All this is at 0 K, for perfectly ordered crystals, without zero-point energy, spin–orbit coupling, a Hubbard U or long-range dispersion forces."}, "values": {"volume_Å3_per_atom": 33.02, "density_g_per_cm3": 3.47, "formation_energy_eV_per_atom": -0.396, "band_gap_eV": 1.03, "least_direct_gap_eV": 1.53, "magnetic_order": "none"}, "structure": {"cell": {"a": 6.843, "c": 19.542}, "sites": [["Rb", "3a", 0.4512, 0, "2/3"], ["Ag", "6c", 0.1364, 0.353, 0.5435], ["Sb", "3b", 0.2705, 0, "1/6"], ["S", "6c", 0.035, 0.4915, 0.9324], ["S", "6c", 0.0973, 0.7683, 0.5076]], "relaxed_in": "RPBE", "starting_structure": "a measured one from the Crystallography Open Database", "before_relaxation": {"space_group": "P3_221", "cell": {"a": 6.63, "c": 16.7}, "sites": [["Rb", "3a", 0.443, 0, "2/3"], ["Ag", "6c", 0.0979, 0.3807, 0.5705], ["Sb", "3b", 0.2782, 0, "1/6"], ["S", "6c", 0.0198, 0.4934, 0.9467], ["S", "6c", 0.0924, 0.7598, 0.5079]]}}, "measured": ["The calculation began from the structure of COD 1509707 (Schimek et al., Journal of Solid State Chemistry, 1996, doi:10.1006/jssc.1996.0179)."], "notes_on_the_results": {"notes": ["Relaxed RbAg₂SbS₄: space group P3_221, 24 atoms in the primitive cell, 33.02 Å³ per atom, 3.47 g/cm³", "Neighbours: Rb has 8 S at 3.59 to 3.91 Å. Ag has 3 S (1 at 2.45, 1 at 2.46 and 1 at 3.07 Å, the nearest two 169° apart) and 1 Ag at 3.08 Å [AgS₃, flat, with angles of 92, 99 and 169°]. Sb has 4 S (2 at 2.39 and 2 at 2.40 Å) [SbS₄ tetrahedron]. S1 has 1 Sb at 2.39 Å, 1 Ag at 2.46 Å (Sb–S–Ag 98°) and 2 Rb at 3.59 and 3.78 Å. S2 has 1 Sb at 2.40 Å, 2 Ag at 2.45 and 3.07 Å and 2 Rb at 3.77 and 3.91 Å. The shortest Ag–Sb distance is 3.66 Å.", "DFT ends in this structure both from the starting structure and from a learned potential's guess.", "Formation energy: −0.396 eV per atom, from bcc Rb (space group Im-3m), fcc Ag (space group Fm-3m), rhombohedral Sb (space group R-3m) and orthorhombic S₈ (space group Fddd).", "Magnetism: no moments survive from a start with parallel spins.", "Band gap (RPBE): 1.03 eV, indirect, from M to Γ. The least direct gap is 1.53 eV, at L."]}, "run_times": {"this_calculation": ["RPBE single point, 3 runs (24 atoms): from 35 s (36 k-points, spin-polarised) to 45 s (72 k-points) on 4 vCPUs (AMD EPYC), summing to 1.9 min.", "RPBE relaxation, 2 runs (24 atoms, 36 k-points): 8 s (2 steps) and 21 s (12 steps) on 16 vCPUs (AMD EPYC).", "RPBE relaxation, 2 runs (24 atoms, 9 k-points): 18 s (2 steps) and 45 s (11 steps) on 4 vCPUs (AMD EPYC).", "RPBE single point with band energies (24 atoms, 36 k-points, bands at 14 k-points): 19 s on 16 vCPUs (Intel Xeon).", "RPBE single point with band energies (24 atoms, 36 k-points, bands at 13 k-points): 45 s on 4 vCPUs (AMD EPYC).", "Together these used 28 vCPU-minutes."]}}